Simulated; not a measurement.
{"formula": "CuP2O6", "space_group": "C2/c", "property": "a calculation that gave no result", "of": {"calculation": "magnetocrystalline anisotropy", "settings": {"functional": "r2SCAN", "self-consistent": false}}, "method": {"name": "magnetocrystalline anisotropy, for the crystal as relaxed in r²SCAN", "program": "dft"}, "notes": ["The remaining notes are on the crystal's structure and ground state.", "r²SCAN can choose the wrong magnetic order, or give one to a crystal that really has none."], "caution": "The crystal's structure or ground state is in some doubt; see the notes after the results.", "structure": {"cell": {"a": 12.777, "b": 8.054, "c": 9.526, "beta": 118.61}, "sites": [["Cu", "4c", 0.25, 0.25, 0], ["Cu", "4e", 0, 0.5544, 0.25], ["P", "8f", 0.0113, 0.2432, 0.4769], ["P", "8f", 0.1865, 0.0052, 0.1959], ["O", "8f", 0.0364, 0.2674, 0.9078], ["O", "8f", 0.0451, 0.3882, 0.4127], ["O", "8f", 0.0823, 0.1329, 0.1685], ["O", "8f", 0.125, 0.1245, 0.5528], ["O", "8f", 0.2196, 0.4078, 0.8284], ["O", "8f", 0.2263, 0.0705, 0.8542]], "relaxed_in": "r²SCAN", "starting_structure": "a measured one from the Crystallography Open Database"}, "ground_state": {"method": "r²SCAN", "program": "dft", "energy_above_hull_meV_per_atom": 0, "magnetic_order": "antiferromagnetic", "kind_of_order_is_decided_in_this_method": false}, "notes_on_the_results": {"notes": ["The anisotropy is not settled, since second variation couldn't be solved, and self-consistent runs alone aren't made for an order of so low a symmetry. The finest k-mesh has 27 points, with a smearing of 0.05 eV.", "The remaining notes are on the crystal's structure and ground state.", "The magnetic order is undecided, since the lowest states are too close to rank with confidence.", "The gap depends on the order: in r²SCAN and on the same k-points, another state, with a net moment of 0.5 μB per formula unit, has a gap that is 0.06 eV narrower.", "Without a U, the gap in r²SCAN of a compound with moments on an open d shell can be several times too narrow."]}, "run_times": {"this_calculation": ["r²SCAN single point with force-theorem magnetic anisotropy, stopped by an error (36 atoms, 3×3×3 k-mesh, spin-polarised): 1.7 min on 16 vCPUs (AMD EPYC).", "r²SCAN single point (36 atoms, 3×3×3 k-mesh, spin-polarised): 35 s on 16 vCPUs (AMD EPYC).", "pymatgen, Ewald sums of magnetic dipoles: 2 s on 4 vCPUs (AMD EPYC).", "Together these used 37 vCPU-minutes."]}}